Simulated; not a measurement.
{"formula": "FeZn3", "space_group": "Pm-3m", "property": "Bader charges", "method": {"name": "r²SCAN, with Bader's analysis of the density", "program": "our DFT code", "known_error": "In our tests on over 100 crystals, our DFT code's and VASP's mean charges of an element differed by 0.01 e in the median, and by about 0.3 e at most, in perchlorates, where our DFT code's match a calculation with all the electrons."}, "notes": ["A Bader charge is not an oxidation state: in a salt it's usually smaller, and in an alloy it also counts how the atoms share the space.", "Our own script averages the atoms' charges, and gives any maximum of the density on a bond between two like atoms of a non-metal or metalloid to those atoms.", "Electrons between the atoms, as in an electride, count as an atom's unless the density has a maximum there.", "The remaining notes are on the crystal's structure and ground state.", "r²SCAN puts the magnetic metals Cr, Fe and Co too low in energy beside many of their compounds, so one that has been made can seem unstable, most of all where that element is among its competing phases.", "r²SCAN can give a metal moments that are too large, or that the real one lacks, and can choose the wrong order."], "caution": "The crystal's structure or ground state is in some doubt; see the notes after the results.", "structure": {"cell": {"a": 3.734}, "sites": [["Fe", "1a", 0, 0, 0], ["Zn", "3c", 0, 0.5, 0.5]], "relaxed_in": "r²SCAN", "starting_structure": "a calculated one from the Open Quantum Materials Database"}, "values": {"mean_charges_e": {"Fe": 0.11, "Zn": -0.04}, "mean_basin_volumes_Å3": {"Fe": 12.8, "Zn": 13.1}}, "ground_state": {"method": "r²SCAN", "program": "our DFT code", "energy_above_hull_meV_per_atom": 2, "magnetic_order": "ferromagnetic"}, "notes_on_the_results": {"notes": ["The remaining notes are on the crystal's structure and ground state.", "Learned potentials relaxed some other structures of this formula and put them higher, and DFT didn't calculate them, so one may still be lower."]}, "run_times": {"this_property": ["Our DFT code, r²SCAN single point with Bader charges (4 atoms, 4,394 k-points, spin-polarised): 26 s on 4 vCPUs (AMD EPYC)."]}}